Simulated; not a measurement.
{"formula": "CaCoOS", "space_group": "P6_3mc", "property": "relaxed structure and formation energy", "method": {"name": "r²SCAN", "program": "dft", "known_error": "On compounds other than oxides and halides in our tests, it missed measured formation enthalpies by 0.06 eV per atom and volumes by 1.6% on average. Its competing phases and elements may have used any of our builds. Put on one zero, their energies agreed within 0.13 meV per atom in nine of ten, but about one magnetic run in fifty ended in another state."}, "notes": ["A learned potential took the relaxation's first steps, and DFT finished it. No distortion of lower symmetry was looked for, except any that an order of spins or orbitals brings, so the crystal may be unstable against one.", "The hull is built from a list of measured and predicted phases of these elements, in the same method. Most of those were relaxed by a learned potential and then loosely by DFT, which in a few left the potential's cell as it was.", "In our tests the cohesive energies of 22 transition metals missed by 0.4 eV per atom on average, and a compound carries its elements' errors in proportion.", "Our list of phases has no other structure of this formula, so none was compared.", "Its gap is called direct or indirect in the zone of the magnetic cell, which is 4 times as large as the crystal's primitive cell and folds its bands.", "r²SCAN can choose the wrong magnetic order, or give one to a crystal that really has none."], "caution": "Some of these results are doubtful; see the notes after them.", "structure": {"cell": {"a": 3.744, "c": 10.954}, "sites": [["Ca", "2b", "1/3", "2/3", 0], ["Co", "2a", 0, 0, 0.2341], ["O", "2a", 0, 0, 0.0641], ["S", "2b", "1/3", "2/3", 0.307]], "relaxed_in": "r²SCAN", "before_relaxation": {"source": "a calculated one from the Open Quantum Materials Database", "space_group": "P6_3mc", "cell": {"a": 3.754, "c": 11.134}, "sites": [["Ca", "2b", "1/3", "2/3", 0], ["Co", "2a", 0, 0, 0.2337], ["O", "2a", 0, 0, 0.0647], ["S", "2b", "1/3", "2/3", 0.312]]}}, "values": {"formation_energy_eV_per_atom": -1.868, "energy_above_hull_meV_per_atom": 0, "cohesive_energy_eV_per_atom": 5.02, "band_gap_eV": 1.3, "gap_is_direct": false, "least_direct_gap_eV": 1.32, "density_g_per_cm3": 3.67, "volume_Å3_per_atom": 16.62, "magnetic_order": "antiferromagnetic", "kind_of_order_is_decided_in_this_method": true, "net_moment_μB_per_formula_unit": 0.0, "dimensions_of_bonding": 3, "is_polar": true, "nearest_neighbours_Å": {"Co–O": 1.86, "Ca–O": 2.27, "Co–S": 2.3}, "neighbours": {"Ca": "3 O at 2.27 Å and 3 S at 3.02 Å [1 more S at 3.36 Å]", "Co": "1 O at 1.86 Å and 3 S at 2.30 Å [CoOS₃ tetrahedron]", "O": "1 Co at 1.86 Å and 3 Ca at 2.27 Å", "S": "3 Co at 2.30 Å and 3 Ca at 3.02 Å"}, "shortest_distances_of_other_pairs_Å": {"Ca–Co": 3.35, "Ca–Ca": 3.74, "Co–Co": 3.74}, "lowest_mixture_of_other_formulas": [{"formula": "CaO", "space_group": "Fm-3m", "share_of_atoms": 0.5, "formation_energy_eV_per_atom": -3.219, "structure_is_from": "the Materials Project"}, {"formula": "CoS", "space_group": "F-43m", "share_of_atoms": 0.5, "formation_energy_eV_per_atom": -0.51, "structure_is_from": "our own calculations"}], "energy_above_that_mixture_meV_per_atom": -4}, "notes_on_the_results": {"notes": ["Through its 3 O and 3 S, Ca shares edges with 6 Ca and 3 Co, and corners with 6 Co. Through its 1 O and 3 S, Co shares edges with 3 Ca, and corners with 6 Ca and 6 Co (Co–S–Co 109°).", "The formation energy is relative to fcc Ca, ferromagnetic fcc Co (lower in r²SCAN than its usual form), O₂ molecules and orthorhombic S₈.", "A non-collinear magnetic order, of which none was calculated, is likely to be lower.", "Without a U, the gap in r²SCAN of a compound with moments on an open d shell can be several times too narrow."]}, "run_times": {"relaxation_and_ground_state": ["r²SCAN single point, 9 runs: from 7 s (8 atoms, 192 k-points, light settings) to 25 s (16 atoms, 96 k-points, spin-polarised, light settings) on 4 vCPUs (AMD EPYC), summing to 2.5 min.", "r²SCAN single point, 7 runs (spin-polarised): from 14 s (16 atoms, 128 k-points, light settings) to 68 s (32 atoms, 144 k-points) on 16 vCPUs (AMD EPYC), summing to 3.6 min.", "r²SCAN relaxation (8 atoms, 192 k-points, spin-polarised, 5 steps): 19 s on 4 vCPUs (AMD EPYC).", "r²SCAN relaxation, 3 runs (spin-polarised, 5 steps): from 14 s (16 atoms, 36 k-points) to 28 s (32 atoms, 24 k-points) on 16 vCPUs (AMD EPYC), summing to 59 s.", "r²SCAN single point with band energies, 3 runs (32 atoms, 144 k-points, spin-polarised): from 76 s (bands at 7 k-points) to 2.1 min (bands at 45 k-points) on 16 vCPUs (AMD EPYC), summing to 5.0 min.", "Together these used 2.7 vCPU-hours."]}}